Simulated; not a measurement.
{"formula": "Ba6Bi2PS", "space_group": "P2_1/c", "property": "band gap", "method": {"name": "HSE06, without phonons or spin–orbit coupling", "program": "dft", "known_error": "In our tests HSE06 left no gap in two magnets that are measured to have one of about 1 eV or more."}, "notes": ["The calculation keeps the crystal's symmetry, so it could miss a gap that needs orbitals or charges to order, or atoms to pair."], "caution": "The crystal's structure or ground state is in some doubt; see the notes after the results.", "structure": {"cell": {"a": 7.89, "b": 9.077, "c": 14.119, "beta": 123.77}, "sites": [["Ba", "4e", 0.1304, 0.0417, 0.2497], ["Ba", "4e", 0.2351, 0.6941, 0.0585], ["Ba", "4e", 0.3829, 0.1884, 0.0606], ["Bi", "4e", 0.2939, 0.0952, 0.7481], ["P", "2a", 0, 0, 0], ["S", "2d", 0.5, 0, 0.5]], "relaxed_in": "r²SCAN+rVV10", "starting_structure": "a calculated one from the Alexandria database"}, "values": {"band_gap_eV": 0.0}, "ground_state": {"method": "r²SCAN+rVV10", "program": "dft", "energy_above_hull_meV_per_atom": 61, "band_gap_eV": 0.0, "band_gap_with_spin_orbit_eV": 0.0, "magnetic_order": "ferromagnetic", "kind_of_order_is_decided_in_this_method": false}, "notes_on_the_results": {"notes": ["It isn't counted as a half-metal in HSE06: the minority spin has a gap of 1.35 eV, but the Fermi level lies at or beyond its upper edge.", "The remaining notes are on the crystal's structure and ground state.", "DFT often gives a metal weak moments that the real one lacks, so this one's may not be real."]}, "run_times": {"this_property": ["HSE06 single point with band energies (20 atoms, 12 k-points, bands at 13 k-points, spin-polarised): 2.0 min on 32 vCPUs (Intel Xeon)."]}}